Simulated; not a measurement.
{"formula": "Ti2FeCoSb2", "space_group": "P-4m2", "property": "electric field gradients and quadrupole couplings", "method": {"name": "r²SCAN", "program": "dft", "known_error": "In our tests on 74 crystals, none a known magnet or with a U, 83 quadrupole couplings lay typically 10% from the measured ones, but small ones can be far off, and in four salts with nearly degenerate d orbitals Fe's Mössbauer splittings were mostly 1.6 to 3 times too large."}, "notes": ["The gradients are for atoms at rest. Vzz is the tensor's principal value of largest size. A coupling is the size of eQVzz/h, for the isotope's tabulated quadrupole moment Q (Stone, IAEA, INDC(NDS)-0833, 2021).", "Spin–orbit coupling is left out, which can move the gradients at and beside Sb. In our tests it moved some heavy elements' by next to nothing, and Bi's in Bi₂Se₃ by over half.", "The gradients are those of the magnetic state, whose order, uneven filling of the orbitals or slight distortion can give a site a gradient or an asymmetry that the structure's symmetry forbids. Where it makes a site's atoms differ, the largest is given. An NQR line leaves out the hyperfine field of that order, which would split it.", "The remaining notes are on the crystal's structure and ground state.", "r²SCAN puts the magnetic metals Cr, Fe and Co too low in energy beside many of their compounds, so one that has been made can seem unstable, most of all where that element is among its competing phases.", "r²SCAN can give a metal moments that are too large, or that the real one lacks, and can choose the wrong order."], "caution": "Some of these results are doubtful; see the notes after them.", "structure": {"cell": {"a": 4.178, "c": 5.93}, "sites": [["Ti", "2g", 0, 0.5, 0.2562], ["Fe", "1a", 0, 0, 0], ["Co", "1c", 0.5, 0.5, 0.5], ["Sb", "2g", 0, 0.5, 0.7517]], "relaxed_in": "r²SCAN", "starting_structure": "a calculated one from the Open Quantum Materials Database"}, "values": {"sites": {"Ti": {"Vzz_1e21_V_per_m2": 0.14, "asymmetry": 0.05, "isotope": "49Ti", "quadrupole_coupling_size_MHz": 0.842, "highest_NQR_line_MHz": 0.18}, "Fe": {"Vzz_1e21_V_per_m2": 1.58, "asymmetry": 0.0}, "Co": {"Vzz_1e21_V_per_m2": -0.95, "asymmetry": 0.0, "isotope": "59Co", "quadrupole_coupling_size_MHz": 9.67, "highest_NQR_line_MHz": 2.07}, "Sb": {"Vzz_1e21_V_per_m2": -2.69, "asymmetry": 0.51, "Vzz_axis": "at right angles to c", "isotope": "121Sb", "quadrupole_coupling_size_MHz": 35.4, "highest_NQR_line_MHz": 10.1}}}, "ground_state": {"method": "r²SCAN", "program": "dft", "energy_above_hull_meV_per_atom": 28, "magnetic_order": "antiferromagnetic"}, "notes_on_the_results": {"notes": ["By Löwdin's projections, Sb's p orbital along the axis of Vzz holds 1.30 electrons, and the two across it 1.29 each on average. These counts move charge from anions to cations, so they compare only between sites with like neighbours, and to about 0.03 electron. In our tests an imbalance of under 0.2 electron followed the gradient poorly.", "At Ti, Fe and Co, a coarser mesh of k-points may change the gradient by up to a quarter, or by 0.04 × 10²¹ V/m² where it is small."]}, "run_times": {"this_property": ["r²SCAN single point with electric field gradients, 2 runs (12 atoms, spin-polarised): 41 s (432 k-points) and 50 s (968 k-points) on 16 vCPUs.", "r²SCAN single point (12 atoms, 432 k-points, spin-polarised): 40 s on 16 vCPUs (Intel Xeon).", "Together these used 35 vCPU-minutes."]}}